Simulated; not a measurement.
{"formula": "Ba8RhAg2", "space_group": "C2/m", "property": "magnetic ground state among collinear orders", "method": {"name": "r²SCAN+rVV10", "program": "dft", "known_error": "On metals with no moment on V to Ni or in an f shell in our tests, it told rightly whether a magnet has a net moment or is an antiferromagnet in 4 of 7, gave moments to 7 of 18 that have no magnetic order, and made weak magnets' moments several times too large. Its competing phases and elements may have used any of our builds. Put on one zero, their energies agreed within 0.13 meV per atom in nine of ten, but about one magnetic run in fifty ended in another state."}, "notes": ["The moments are spins alone, and a site's is that within a sphere whose radius is about 0.4 of its atom's shortest bond.", "A label such as Ba2 counts that element's sites, in the structure's order.", "The polarisation is averaged over about 0.1 eV.", "r²SCAN+rVV10 can give a metal moments that are too large, or that the real one lacks, and can choose the wrong order."], "caution": "Some of these results are doubtful; see the notes after them.", "structure": {"cell": {"a": 15.204, "b": 8.357, "c": 8.573, "beta": 91.09}, "sites": [["Ba", "4i", 0.1953, 0, 0.8979], ["Ba", "4i", 0.2951, 0, 0.4079], ["Ba", "8j", 0.0381, 0.2469, 0.2402], ["Rh", "2a", 0, 0, 0], ["Ag", "4i", 0.0919, 0, 0.545]], "relaxed_in": "r²SCAN+rVV10", "starting_structure": "a calculated one from the Alexandria database"}, "values": {"magnetic_order": "ferromagnetic", "kind_of_order_is_decided_in_this_method": false, "net_moment_μB_per_formula_unit": 0.75, "magnetisation_T": 0.016, "site_moments_μB": {"Ba2": 0.05, "Rh": 0.05}, "spin_polarisation_at_fermi_level_percent": 8, "list_of_orders": [{"order": "parallel spins", "energy_meV_per_magnetic_atom": 0}, {"order": "no moments", "energy_meV_per_magnetic_atom": 137}]}, "ground_state": {"method": "r²SCAN+rVV10", "program": "dft", "energy_above_hull_meV_per_atom": 43}, "notes_on_the_results": {"notes": ["By their coarse meshes of k-points, the list's energies can be several meV off.", "The magnetic order is undecided, since no order with opposed spins was tried. The values are for parallel spins.", "This is the lowest state found from two collinear starts. The list's distances and energies, per Rh, are from rougher runs with fewer k-points, on the structure relaxed from parallel spins. With the two compared states relaxed and with the full k-points, the best other state lies 131 meV per Rh higher. Most of the moment lies outside the spheres of the atoms that count as magnetic, so these energies aren't couplings between those atoms' spins."]}}